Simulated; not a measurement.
{"formula": "Mn2Pd4Au3", "space_group": "C2/m", "property": "Mössbauer parameters", "of": {"nucleus": "197Au"}, "method": {"name": "r²SCAN", "program": "dft", "known_error": "Those of linear gold(I) were 11 to 38% too small, and those of square-planar gold(III) up to 1.9 mm/s off, most of all where the measured one is near zero. These runs use the DFT code's usual PAW data, as the ground state did."}, "notes": ["The hyperfine field rests on the calculated magnetic order, leaves out its orbital and dipolar parts, which can be as large, and isn't given as a value. It has hardly been tested at this nucleus, and may be several times off.", "Spin–orbit coupling is left out, which can move the gradients at and beside Au. In our tests it moved some heavy elements' by next to nothing, and Bi's in Bi₂Se₃ by over half.", "The gradients are those of the magnetic state, whose order, uneven filling of the orbitals or slight distortion can give a site a gradient or an asymmetry that the structure's symmetry forbids.", "The remaining notes are on the crystal's structure and ground state.", "r²SCAN can give a metal moments that are too large, or that the real one lacks, and can choose the wrong order."], "structure": {"cell": {"a": 8.843, "b": 4.006, "c": 8.402, "beta": 107.69}, "sites": [["Mn", "4i", 0.3327, 0, 0.7835], ["Pd", "4i", -0.0004, 0, 0.67], ["Pd", "4i", 0.3335, 0, 0.1106], ["Au", "2a", 0, 0, 0], ["Au", "4i", 0.3335, 0, 0.4433]], "relaxed_in": "r²SCAN", "starting_structure": "a calculated one from the Alexandria database"}, "values": {"sites": {"Au1": {"isomer_shift_mm_per_s": null, "quadrupole_splitting_mm_per_s": -1.24, "Vzz_1e21_V_per_m2": -11.7, "asymmetry": 0.2, "Vzz_axis": "at 37° to its shortest bond (to Pd)", "contact_hyperfine_field_T": null}, "Au2": {"isomer_shift_mm_per_s": null, "quadrupole_splitting_mm_per_s": -0.58, "Vzz_1e21_V_per_m2": -5.16, "asymmetry": 0.56, "Vzz_axis": "at 66° to its shortest bond (to Pd)", "contact_hyperfine_field_T": null}}}, "ground_state": {"method": "r²SCAN", "program": "dft", "energy_above_hull_meV_per_atom": 17, "magnetic_order": "antiferromagnetic"}, "notes_on_the_results": {"notes": ["The parameters are for atoms at rest. Velocities are for the γ ray of 77.3 keV. The splitting has the sign of eQVzz, for the ground level's tabulated quadrupole moment Q of +547 mb (Stone, IAEA, INDC(NDS)-0833, 2021). A site's number counts its element's sites in the structure's order.", "At Au1 the isomer shift comes out as +2.26 mm/s.", "At Au1 the calculation gives a contact hyperfine field of size 57.8 T.", "At Au2 the isomer shift comes out as +1.57 mm/s.", "At Au2 the calculation gives a contact hyperfine field of size 4.3 T.", "By Löwdin's projections in the DFT code, Au1's d orbitals hold 9.72 electrons, and dxy + dx²−y² − (dxz + dyz)/2 − dz² is 0.00, with z along the axis of Vzz; Au2's d orbitals hold 9.73 electrons, and dxy + dx²−y² − (dxz + dyz)/2 − dz² is −0.01, with z along the axis of Vzz. These counts move charge from anions to cations, so they compare only between sites with like neighbours, and to about 0.03 electron. A positive imbalance makes Vzz more positive, but uneven p orbitals, which aren't counted, often outweigh it.", "The isomer shift is against a source in Pt, from the density at the nucleus by a straight line that is fitted to the measured shifts of 12 sites. It misses those by nearly a fifth of their range, so the shift isn't given as a value."]}, "run_times": {"this_property": ["r²SCAN single point with electric field gradients (18 atoms, 640 k-points, spin-polarised): 5.0 min on 16 vCPUs (Intel Xeon).", "r²SCAN single point with electric field gradients on a coarser k-mesh as a check (18 atoms, 300 k-points, spin-polarised): 1.9 min on 16 vCPUs (Intel Xeon).", "r²SCAN single point (18 atoms, 300 k-points, spin-polarised): 87 s on 16 vCPUs (AMD EPYC).", "Together these used 2.2 vCPU-hours."]}}